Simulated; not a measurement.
{"formula": "Pd4Ag3Au4", "space_group": "Immm", "property": "plasma frequency and Fermi velocity", "method": {"name": "r²SCAN", "program": "The DFT code and BoltzTraP2 26.3.1", "known_error": "In our tests on 28 metals, its plasma frequencies missed the measured ones by 13% in the median and were mostly too high, most of all in the magnets Fe and FeSn, at 1.7 and 2.6 times the measured."}, "notes": ["BoltzTraP2 interpolated the bands from 4248 irreducible k-points. The sums over the Fermi surface are at 300 K, without spin–orbit coupling. The plasma frequency is Drude's, unscreened. All electrons are taken to have one mean free path λ, which isn't calculated. Correlations that make electrons heavier are left out."], "values": {"plasma_frequency_eV": 5.5, "rms_fermi_velocity_1e5_m_per_s": 7.53, "resistivity_times_mean_free_path_1e-16_ohm_m2": 12.8, "lowest_plasma_frequency_eV": 4.61, "highest_plasma_frequency_eV": 6.55, "resistivity_times_mean_free_path_along_best_axis_1e-16_ohm_m2": 9.12, "resistivity_times_mean_free_path_along_worst_axis_1e-16_ohm_m2": 16.8}, "structure": {"cell": {"a": 2.816, "b": 4.701, "c": 27.651}, "sites": [["Pd", "4i", 0, 0, 0.0879], ["Pd", "4i", 0, 0, 0.2644], ["Ag", "2b", 0, 0.5, 0.5], ["Ag", "4j", 0.5, 0, 0.3541], ["Au", "4i", 0, 0, 0.445], ["Au", "4j", 0.5, 0, 0.1773]], "relaxed_in": "r²SCAN", "starting_structure": "a calculated one from the Alexandria database"}, "ground_state": {"method": "r²SCAN", "program": "dft", "energy_above_hull_meV_per_atom": 40, "magnetic_order": "none"}, "notes_on_the_results": {"notes": ["The plasma frequency is 6.55 eV along a, 5.16 along c and 4.61 along b, with a root mean square of 5.50. On their own k-mesh, these sums have 0.34 states per eV and atom at the Fermi level.", "The resistivity times λ is 9.12 × 10⁻¹⁶ Ω m² along a, 15.3 along c and 16.8 along b, with a harmonic mean of 12.8."]}, "run_times": {"this_property": ["r²SCAN single point with band energies, 16 runs (11 atoms, 240 k-points): from 13 s (bands at 107 k-points) to 49 s (bands at 708 k-points) on 16 vCPUs, summing to 8.3 min.", "BoltzTraP2, band interpolation and Boltzmann transport, 4 runs (11 atoms, 13 bands): from 20 s (206 irreducible k-points) to 36 s (1,542 irreducible k-points) on 4 vCPUs (AMD EPYC), summing to 1.7 min.", "BoltzTraP2, band interpolation and Boltzmann transport (11 atoms, 13 bands, 4,248 irreducible k-points): 76 s on 32 vCPUs (AMD EPYC).", "Together these used 3.0 vCPU-hours."]}}